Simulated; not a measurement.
{"formula": "LaHf4N6", "space_group": "Cmcm", "property": "band gap", "method": {"name": "HSE06, without phonons or spin–orbit coupling", "program": "dft", "known_error": "In our tests HSE06 closed several narrow gaps, of up to 0.3 eV, and an optical one of 0.75 eV. A zero can also be false where the real crystal has a lower symmetry."}, "notes": ["The calculation keeps the crystal's symmetry, so it could miss a gap that needs orbitals or charges to order, or atoms to pair."], "structure": {"cell": {"a": 3.218, "b": 10.665, "c": 16.536}, "sites": [["La", "4c", 0, 0.1507, 0.25], ["Hf", "8f", 0, 0.1047, 0.6349], ["Hf", "8f", 0, 0.3694, 0.5464], ["N", "4a", 0, 0, 0], ["N", "4c", 0, 0.8251, 0.25], ["N", "8f", 0, 0.2699, 0.0813], ["N", "8f", 0, 0.4683, 0.653]], "relaxed_in": "r²SCAN", "starting_structure": "a calculated one from the Alexandria database"}, "values": {"band_gap_eV": 0.0}, "ground_state": {"method": "r²SCAN", "program": "dft", "energy_above_hull_meV_per_atom": 0, "band_gap_eV": 0.0, "band_gap_with_spin_orbit_eV": 0.0, "magnetic_order": "none"}, "run_times": {"this_property": ["HSE06 single point with band energies (22 atoms, 54 k-points, bands at 8 k-points): 67 s on 16 vCPUs (AMD EPYC)."]}}